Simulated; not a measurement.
{"formula": "Sr2Pd3Al4Si", "space_group": "P-4m2", "property": "optical response and colour of a metal", "method": {"name": "r²SCAN", "program": "dft", "known_error": "In our tests on 21 metals, its reflectance near 633 nm missed the measured one by 4 percentage points in the median, but by 19 to 28 in copper, TiN and AuAl₂, and in an earlier test by 38 in VN."}, "notes": ["The spectrum is that of independent particles, without local fields or spin–orbit coupling. The free electrons' damping isn't calculated, but taken as 0.1 eV. The transitions between bands are smeared by 0.1 eV, and their lifetimes, which would smooth peaks and dips, are left out.", "A reflectance is a flat surface's at normal incidence, and the colour is that of its mirror reflection in daylight. They and ε are means over polarisations. The film is free-standing and has that mean ε, and the sunlight is AM1.5G. The sphere is far smaller than the wavelength, and a value for a range is a mean over photon energy.", "The lowest plasmon is taken as the first energy at which ε₁ rises through zero with an ε₂ under 2, or under 5 if that zero is sharp. The strongest peak of energy loss can lie far higher. Over 8 eV ε₁ often grazes zero, so the plasmon can be many eV wide, and another zero could have counted. Its energy hasn't been tested against measurement."], "structure": {"cell": {"a": 4.344, "c": 10.588}, "sites": [["Sr", "2g", 0, 0.5, 0.246], ["Pd", "1a", 0, 0, 0], ["Pd", "2g", 0, 0.5, 0.6261], ["Al", "1c", 0.5, 0.5, 0.5], ["Al", "1d", 0, 0, 0.5], ["Al", "2g", 0, 0.5, 0.8693], ["Si", "1b", 0.5, 0.5, 0]], "relaxed_in": "r²SCAN", "starting_structure": "a calculated one from the Alexandria database"}, "values": {"unscreened_plasma_energy_of_free_electrons_eV": 4.51, "least_unscreened_plasma_energy_over_polarisations_eV": 2.02, "polarisation_of_plasmon_and_onset": "across c", "lowest_plasmon_eV": 12.91, "interband_onset_eV": null, "reflectance_percent": {"450 nm": 59, "550 nm": 69, "633 nm": 65, "650 nm": 65}, "permittivity_at_633_nm": {"ε1": -11, "ε2": 19}, "interband_ε2": {"0.5 eV": 72, "0.75 eV": 46, "1 eV": 36, "1.25 eV": 27, "1.5 eV": 20, "2 eV": 18, "3 eV": 6.0, "5 eV": 5.1}, "plasmonic_quality_−ε1/ε2_at_633_nm": 0.58, "colour_CIELAB": {"L*": 86, "a*": -5, "b*": 8, "C*": 10}, "sunlight_absorbed_by_an_opaque_piece_percent": 33, "daylight_through_a_10_nm_film_percent": 29, "width_of_hyperbolic_range_eV": 0.0, "absorption_of_a_small_sphere_in_water_um2_per_um3": {"400 to 700 nm": 27, "700 to 1350 nm": 4.7}, "mean_interband_ε2_from_800_to_2500_nm": 37}, "ground_state": {"method": "r²SCAN", "program": "dft", "energy_above_hull_meV_per_atom": 93, "magnetic_order": "none"}, "notes_on_the_results": {"notes": ["The free electrons' plasma energy is 4.51 eV (5.3 across c and 2.0 along c). The plasmon is given for light polarised across c, where the crystal conducts best. With the transitions between bands, the lowest plasmon lies at 12.91 eV, where that polarisation's ε₁ rises through zero and ε₂, with the free electrons' part, is 0.85.", "Up to 8 eV, the mean ε₂ of the transitions between bands has a local peak of 7.7 at 3.6 eV. For light polarised across c, the ε₂ of the transitions between bands is already over 1 at 0.3 eV, the lowest energy that is looked at, so no onset is given. A clear window, in which it stays under 1 just above the plasmon, is looked for only where the plasmon lies under 5 eV.", "At 633 nm, depending on the polarisation, it reflects 63% across c and 70% along c, a contrast of 7 points.", "Between 0.5 and 5 eV, a small sphere of it in water absorbs with its most prominent peak at 2.84 eV, where its cross-section for each volume is 53 μm² per μm³ and ε is −2.9 + 4.0i for the polarisation that absorbs most. By 5 eV that cross-section has risen further, to 90. The sphere's plasmon needs ε₁ near −3.5 and a small ε₂.", "From 3.17 eV to 4.32 eV, ε₁ is negative for one polarisation and positive for another, and that is the widest of several such stretches. But to count as hyperbolic it has to be larger in size than ε₂ in both, and no such range is 0.05 eV wide. Within that stretch it comes nearest at 3.44 eV, where ε is −2.4 + 7.6i across c and 1.7 + 6.4i along c."]}, "run_times": {"this_property": ["r²SCAN single point with independent-particle optics (10 atoms, 294 k-points, 147-point k-mesh for the optics, 132 bands, k·p interpolation between the k-points): 45 s on 4 vCPUs (AMD EPYC)."]}}